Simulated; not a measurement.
{"formula": "CsGdHgS3", "space_group": "Cmcm", "property": "effective masses", "method": {"name": "r²SCAN+rVV10 without spin–orbit coupling or phonons, as the bare bands' conductivity masses, averaged over each edge's carriers at 300 K", "program": "Our DFT code and BoltzTraP2 26.3.1", "known_error": "We have no test on magnets, whose masses depend strongly on the functional."}, "notes": ["A carrier's mass is the harmonic mean over directions.", "The distance to the next band is the least at one k-point, among the states within 0.1 eV of the edge.", "Spin–orbit coupling on its heavy atoms can change the masses markedly.", "The moments are held in their order, which a real crystal may have lost at 300 K. Another order, even of nearly the same energy, can halve or double a heavy mass.", "The remaining notes are on the crystal's structure and ground state.", "The gap in r²SCAN+rVV10 is typically 20 to 30% too narrow, by our tests.", "r²SCAN+rVV10 can choose the wrong magnetic order, or give one to a crystal that really has none."], "structure": {"cell": {"a": 4.145, "b": 15.344, "c": 10.726}, "sites": [["Cs", "4c", 0, 0.2629, 0.25], ["Gd", "4a", 0, 0, 0], ["Hg", "4c", 0, 0.5533, 0.25], ["S", "4c", 0, 0.9454, 0.25], ["S", "8f", 0, 0.3799, 0.541]], "relaxed_in": "r²SCAN+rVV10", "starting_structure": "a calculated one, made by putting other elements into a structure from the Materials Project or the Crystallography Open Database and relaxing it with the learned potential PET-OMat"}, "values": {"electron_mass_mₑ": 0.4, "electron_masses_by_direction_mₑ": {"along c": 0.33, "along a": 0.34, "along b": 0.62}, "electron_density_of_states_mass_mₑ": 0.39, "effective_density_of_conduction_states_at_300_K_per_cm3": 6.1e+18, "distance_to_the_next_conduction_band_of_its_spin_eV": 0.44, "hole_mass_mₑ": 1.4, "hole_masses_by_direction_mₑ": {"along a": 0.72, "along c": 2.0, "along b": 3.5}, "hole_density_of_states_mass_mₑ": 1.9, "effective_density_of_valence_states_at_300_K_per_cm3": 6.6e+19, "distance_to_the_next_valence_band_of_its_spin_eV": 0.01}, "ground_state": {"method": "r²SCAN+rVV10", "program": "our DFT code", "energy_above_hull_meV_per_atom": 1, "magnetic_order": "antiferromagnetic"}, "repeats": [{"of": "a calculation of effective masses", "report": ["Carrier masses, on the structure that our DFT code relaxed, by BoltzTraP2 on VASP's bands in r²SCAN+rVV10 without spin–orbit coupling, whose gap is 2.40 eV. They are averaged over the carriers in all of a band edge's valleys at 300 K, with one relaxation time.", "Electrons: 0.34 mₑ along c, 0.35 along a and 0.63 along b, with a harmonic mean of 0.40. Their density-of-states mass, with all bands and valleys, is 0.40 mₑ. At the edge's own wavevector, the next band of its spin lies 0.39 eV higher. Among the states within 0.1 eV of the edge, that vertical distance falls to about 0.29 eV.", "Holes: 0.72 mₑ along a, 2.06 along c and 3.51 along b, with a harmonic mean of 1.39. Their density-of-states mass, with all bands and valleys, is 1.91 mₑ. At the edge's own wavevector, the next band of its spin lies 0.05 eV lower. Among the states within 0.1 eV of the edge, that vertical distance falls to about 0.01 eV.", "The magnetic cell is twice as large as the crystal's primitive cell. That folds the bands, so the next band can be the same one, brought from another wavevector.", "Each run chooses its own uniform k-mesh, which here has 90 points, so part of any difference from another run may be the mesh's."], "run_times": {"this_calculation": ["BoltzTraP2, band interpolation and Boltzmann transport (24 atoms, 34 bands, 502 irreducible k-points): 25 s on 4 vCPUs (Intel Xeon)."]}}], "notes_on_the_results": {"notes": ["The magnetic cell is twice as large as the crystal's primitive cell. That folds the bands, so the next band can be the same one, brought from another wavevector."]}, "run_times": {"this_property": ["Our DFT code, r²SCAN+rVV10 single point with band energies, 6 runs (24 atoms, 72 k-points, spin-polarised): from 53 s (bands at 32 k-points) to 4.1 min (bands at 320 k-points) on 16 vCPUs, summing to 13 min.", "BoltzTraP2, band interpolation and Boltzmann transport (24 atoms, 18 bands, 493 irreducible k-points): 21 s on 4 vCPUs (AMD EPYC).", "Together these used 3.5 vCPU-hours."]}}